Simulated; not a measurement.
{"formula": "HoVO4", "space_group": "I4_1/amd", "property": "relaxed structure and ground state", "method": {"name": "r²SCAN", "program": "our DFT code", "in_general": "The crystal is relaxed with density functional theory in our DFT code, a plane-wave PAW code, using r²SCAN, a meta-GGA functional, with spin. DFT starts from a learned potential's guess (PET-MAD or PET-OMat) where that lies near the starting structure, and from the starting structure too where the guess goes far. A few collinear magnetic orders are tried wherever a moment survives, and the relaxation keeps the starting symmetry unless such an order lowers it. All this is at 0 K, for perfectly ordered crystals, without zero-point energy, spin–orbit coupling, a Hubbard U or long-range dispersion forces.", "caveats": ["Holding 4f in the core leaves false steps in formation energy. Beyond La's own error against measurement, our sesquioxides in plain r²SCAN are bound too weakly by 0.4 eV for each Pr, 0.25 for Nd and 0.1 for Sm, and too strongly by up to 0.1 for Tb to Er and 0.2 for Tm.", "The steps are smaller in alloys. The energy above competing phases mostly cancels these steps. A frozen 4f shell overstates the lanthanides' contraction. In our r²SCAN tests against measured cells, insulators' volumes were typically 2% too large with Pr or Nd and 1 to 2% too small with Dy to Tm, against 0.5% too large with Y, La or Lu.", "Our PAW files hold the 4f electrons of Ho in the core, as those of a trivalent ion, so its 4f moments and levels are left out unless a method treats that shell by name."]}, "notes": ["Ho is calculated as trivalent, with its 4f electrons held in the core, so their moment and levels are left out. Its PAW file is pslibrary's, regenerated by Quantum ESPRESSO 7.5's atomic code with an added f projector that was set by agreement with VASP.", "Holding 4f in the core leaves false steps in formation energy. Beyond La's own error against measurement, our sesquioxides in plain r²SCAN are bound too weakly by 0.4 eV for each Pr, 0.25 for Nd and 0.1 for Sm, and too strongly by up to 0.1 for Tb to Er and 0.2 for Tm. Gd's and Lu's, with 4f in the valence, are 0.15 and 0.2 too weak on that scale. The steps are smaller in alloys. The energy above competing phases mostly cancels these steps. A frozen 4f shell overstates the lanthanides' contraction. In our r²SCAN tests against measured cells, insulators' volumes were typically 2% too large with Pr or Nd and 1 to 2% too small with Dy to Tm, against 0.5% too large with Y, La or Lu."], "structure": {"origin_choice": 2, "cell": {"a": 7.09, "c": 6.25}, "sites": [["Ho", "4a", 0, 0.75, 0.125], ["V", "4b", 0, 0.25, 0.375], ["O", "16h", 0, 0.0653, 0.2001]], "relaxed_in": "r²SCAN", "starting_structure": "a measured one from the Crystallography Open Database", "before_relaxation": {"space_group": "I4_1/amd", "origin_choice": 2, "cell": {"a": 7.121, "c": 6.293}, "sites": [["Ho", "4a", 0, 0.75, 0.125], ["V", "4b", 0, 0.25, 0.375], ["O", "16h", 0, 0.064, 0.203]]}}, "values": {"volume_Å3_per_atom": 13.09, "density_g_per_cm3": 5.92, "band_gap_eV": 3.33, "least_direct_gap_eV": 3.33, "magnetic_order_without_4f_moments": "none"}, "measured": ["Measured at an unlisted temperature: a = 7.121 Å and c = 6.293 Å (Fuess and Kallel, Journal of Solid State Chemistry 5, 11, 1972; COD 1526061). The relaxed volume is 1.6% smaller. In the measured cell, the relaxed fractional coordinates put every atom within 0.02 Å of its measured place."], "notes_on_the_results": {"notes": ["Relaxed HoVO₄: space group I4_1/amd, 12 atoms in the primitive cell, 13.09 Å³ per atom, 5.92 g/cm³", "Neighbours: Ho has 8 O (4 at 2.28 and 4 at 2.42 Å) [distorted HoO₈ triangular dodecahedron]. V has 4 O at 1.71 Å [VO₄ tetrahedron, angles 100 to 114°]. O has 1 V at 1.71 Å and 2 Ho at 2.28 and 2.42 Å. The shortest Ho–V distance is 3.12 Å, Ho–Ho 3.87 Å and V–V 3.87 Å.", "Formation energy: −3.321 eV per atom, from hcp Ho (space group P6_3/mmc; taken without spin, though weak 5d moments would lower it by about 20 meV per atom), bcc V (space group Im-3m) and O₂ molecules.", "Magnetism: no moments survive from a start with parallel spins. Ho's 4f moment is left out, since its 4f electrons are held in the core.", "Band gap (r²SCAN): 3.33 eV, direct, at Γ."]}, "run_times": {"this_calculation": ["Our DFT code, r²SCAN single point, 2 runs (12 atoms): 9 s (4×4×4 k-mesh, spin-polarised) and 13 s (256 k-points) on 4 vCPUs (AMD EPYC).", "Our DFT code, r²SCAN relaxation (12 atoms, 4×4×4 k-mesh, 6 steps): 9 s on 4 vCPUs (AMD EPYC).", "Our DFT code, r²SCAN single point with band energies, 3 runs (12 atoms, 4×4×4 k-mesh): from 5 s (bands at 9 k-points) to 11 s (bands at 60 k-points) on 4 vCPUs (AMD EPYC), summing to 22 s.", "Together these used 3.5 vCPU-minutes."]}}